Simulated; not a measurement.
{"material": "amorphous Fe₈₁B₁₄Co₅", "nominal_atomic_percent": {"B": 14.0, "Co": 5.0, "Fe": 81.0}, "how_its_cells_were_made": "The learned potential PET-OMat-S 1.0 cooled 4 melts of about 100 atoms (starting temperature 2500 to 2900 K) at 68 to 81 K/ps, with its pressure corrected to DFT's, to 45% of their starting temperature, and then to 300 K in a few ps. VASP, in r²SCAN at one k-point, with collinear spin from a ferromagnetic start, then relaxed each glass's atoms and volume at 0 K. So fast a quench leaves more disorder than a real glass has, and the composition may really crystallise or unmix.", "cell": "Number 4 of 4. One cell's values scatter about the glass's.", "atoms_in_the_cell": {"B": 13, "Co": 5, "Fe": 79}, "structure": {"method": "A learned potential's quench, relaxed in r²SCAN by VASP.", "cubic_cell_side_angstrom": 10.255, "positions_angstrom": {"B": [[7.7, 7.15, 5.97], [1.4, 6.83, 7.68], [7.51, 3.91, 3.97], [9.41, 0.46, 6.92], [6.44, 2.49, 1.07], [6.83, 1.11, 4.99], [5.25, 0.06, 9.93], [0.19, 4.96, 3.08], [4.63, 9.22, 7.13], [5.36, 6.86, 1.96], [3.05, 1.91, 1.48], [2.09, 7.58, 2.48], [0.1, 9.32, 3.76]], "Co": [[9.32, 0.52, 2.58], [7.26, 7.58, 2.25], [7.3, 3.44, 7.68], [2.51, 3.66, 0.76], [1.35, 9.44, 2.05]], "Fe": [[7.62, 10.1, 0.81], [10.1, 6.0, 9.08], [6.55, 9.29, 5.62], [5.95, 5.14, 3.28], [9.28, 8.51, 2.08], [9.28, 6.05, 1.6], [0.43, 9.27, 5.85], [3.19, 2.31, 4.91], [2.07, 1.41, 9.87], [6.09, 4.01, 9.8], [3.49, 7.57, 1.04], [4.19, 8.45, 9.03], [5.07, 0.81, 4.07], [8.4, 7.88, 9.98], [9.9, 6.65, 6.29], [0.41, 2.15, 6.09], [8.29, 2.74, 5.48], [8.69, 8.22, 4.49], [4.64, 2.89, 2.53], [6.31, 7.27, 4.32], [4.33, 5.1, 1.26], [2.2, 6.54, 5.53], [8.58, 4.16, 9.66], [0.87, 1.65, 1.59], [5.06, 0.83, 6.37], [0.86, 3.45, 9.2], [3.53, 10.11, 0.8], [5.52, 0.72, 1.68], [1.74, 3.18, 3.07], [8.76, 2.06, 0.7], [1.98, 9.04, 9.7], [4.49, 2.19, 10.22], [0.09, 3.99, 1.17], [1.5, 4.87, 7.42], [0.73, 7.43, 0.74], [3.57, 6.38, 7.55], [2.33, 6.16, 9.68], [0.83, 4.58, 5.02], [7.2, 1.98, 3.07], [9.46, 4.32, 7.14], [3.57, 4.2, 8.98], [8.44, 8.75, 7.02], [4.8, 8.84, 2.87], [2.73, 0.27, 5.95], [5.88, 7.37, 7.07], [1.88, 5.58, 2.11], [0.51, 7.1, 3.68], [2.43, 8.57, 7.22], [3.81, 6.76, 3.39], [7.09, 9.75, 3.22], [8.83, 0.42, 4.91], [5.71, 3.15, 5.22], [6.99, 5.98, 0.65], [3.46, 4.15, 6.38], [0.97, 0.35, 7.98], [3.74, 0.41, 8.41], [6.69, 1.54, 9.36], [5.15, 6.37, 9.47], [7.2, 5.15, 5.78], [5.56, 4.94, 7.52], [7.37, 1.05, 6.98], [9.29, 2.15, 8.23], [3.06, 0.7, 3.04], [4.19, 8.25, 5.4], [3.46, 4.52, 3.93], [0.12, 8.3, 8.42], [4.77, 5.82, 5.42], [5.81, 8.5, 0.61], [6.39, 9.44, 8.42], [5.0, 2.63, 7.76], [7.82, 6.25, 8.08], [2.3, 8.84, 4.15], [9.49, 3.0, 3.34], [7.54, 4.03, 1.82], [0.97, 0.95, 4.1], [8.63, 5.69, 3.98], [10.2, 10.05, 0.24], [8.64, 10.23, 8.85], [2.44, 2.28, 7.47]]}}, "density": {"method": "The volume that VASP's r²SCAN gave after the learned potential's quench.", "known_error": "Against 31 measured amorphous metals it was 3% high on average, and its root-mean-square error in a change was 9%.", "g_per_cm3": 7.46}}